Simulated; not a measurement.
{"molecule": "TaF4(NCO)", "what": "How tetrafluoro(isocyanato)tantalum ionises, takes up an electron and breaks into ions, in the gas", "formula": "CF4NOTa", "ligands": {"NCO": "isocyanato"}, "about": "Each species is calculated as one molecule in vacuum, in its lowest form found. Molecules are chosen to fill series, and some have never been made.", "series": ["The ions of TaF4X, in the gas", "Ions by the loss of F from TaF4X, in the gas", "Ions by the loss of X from TaF4X, in the gas"], "method": {"program": "PySCF 2.15.1, with density fitting. Our own code converges most of its orbitals, by direct minimisation, moves the atoms, and does some of its sums in a faster order.", "structures": "Relaxed in ωB97X-D3(BJ) and def2-TZVP (def2-SVP on C and H past 12 atoms), with core potentials beyond Kr, and with diffuse s and p functions for an anion. Differences of its forces gave the harmonic vibrations. Hirshfeld's charges and spins rest on spherical, spin-restricted Hartree–Fock atoms in their ground configurations, with fractional fillings.", "search": "A neutral's shapes, conformers and spins were searched with the learned potential OrbMol-v2, and then with DFT. Each ion was relaxed in its likely spins, first in def2-SVP, from the neutral's structure, from forms that the potential proposed and, with up to 8 atoms, from stretched and bent ones. It's the lowest form that any start reached, even if its bonds changed. Other isomers weren't searched for, and may lie lower.", "energies": "Differences of single points on those structures, with all electrons and scalar relativity (X2C), in x2c-TZVPPall with diffuse s, p and d functions (on H, x2c-TZVPall with a diffuse s). Each electronic state is the lowest found in ωB97X-D3(BJ), and the other methods start from it. Open shells are unrestricted, and so is a singlet where that was found to lower it. The main method is ωB97M-V, whose VV10 term is added after convergence, and B2GP-PLYP is a double hybrid. Each species has the spin that is lowest in ωB97M-V, unless all three other functionals put another lower. PBE0, and r²SCAN more so, tend to spread a hole or an extra electron too widely, which makes such ions too stable. An anion counts only if it holds its electron, in ωB97M-V and at its own structure, since the energy of one that doesn't depends on the basis.", "CCSD(T)": "On BHandHLYP's determinant of the same state, in x2c-QZVPPall with diffuse s to f functions (on H, x2c-TZVPPall with diffuse s and p). The empty orbitals are cut to the natural ones with fillings over about 10⁻⁴, and MP2 adds the rest. The valence is correlated, with the outer core of groups 1 to 12 and the filled d shell of groups 13 and 14. It isn't extrapolated to a complete basis.", "shared_terms": "Every method's value includes the same spin–orbit shift, from two-component X2C with Boettger's screening, in a split-valence basis, with 30% exact and 70% non-collinear Slater exchange, whose spin part is scaled where a transition metal's spin would otherwise change. In tests that scaling itself lowered a state by up to 0.14 eV (2% of an ionisation energy), and which states had it isn't recorded. The shift can also miss much of a degenerate level's lowering, which matters most in small radicals of heavy metals. Adiabatic values and thresholds are for 0 K, with the same unscaled zero-point energies. Vertical ones have none. An affinity is positive where the anion lies below the neutral.", "neutrals_whose_search_was_refined_in_PBE0-D3(BJ)_in_dft": ["TaF4(NCO)", "TaF4", "NCO"]}, "checks_against_measurements": ["On 24 measured vertical ionisation energies of transition metals' compounds (d⁰ and d¹⁰ halides and oxides, metallocenes and two carbonyls), ωB97M-V is off by a mean of 0.22 eV (2.3%), which passes the limit of 5% that was set beforehand, as do its trends. It had no case like this one, so this counts as unchecked.", "On 23 measured adiabatic ionisation energies of transition metals' compounds (small oxides, carbonyls, Cp compounds and three monofluorides), ωB97M-V is off by a mean of 0.22 eV (2.9%), which passes the limit of 5% that was set beforehand, as do its trends. It had no case like this one, so this counts as unchecked.", "On 36 measured adiabatic electron affinities of transition metals' compounds (mostly oxides and carbonyls, with only two halides), ωB97M-V is off by a mean of 0.20 eV (9.8%), which passes the limit of 12% that was set beforehand, as do its trends. It had no case like this one, so this counts as unchecked.", "On 14 measured vertical detachment energies (two thirds of them of metal halides' closed-shell anions), ωB97M-V is off by a mean of 0.13 eV (2.7%), but that is too few to judge. It gave no value for 1 more. Its mean signed error is -2.0%, and its largest is 0.22 eV. Its differences between related molecules are 17% off, and 5 of the 5 that are clearly not zero have the right sign. The other methods' mean errors are PBE0-D3(BJ) 11.1% on 14, r²SCAN-D4 15.0% on 14, B2GP-PLYP-D3(BJ) 5.4% on 14, CCSD(T) 1.2% on 14.", "On 16 measured thresholds of dissociative ionisation (of halomethanes, three hydrides and three carbonyls), ωB97M-V is off by a mean of 0.25 eV (2.1%), which passes the limit of 3% that was set beforehand, as do its trends. It had no case like this one, so this counts as unchecked.", "Vertical affinities and the other thresholds have no check of their own."], "check_of_the_search": "120 of these molecules, of up to 25 atoms, were drawn at random and calculated again from other starts, with twice the search. Of 63 main-group ones, 59 kept their ionisation energies and adiabatic affinity within 0.05 eV (about 0.5% of an ionisation energy), and in 1 a value changed by over 0.2 eV or only one search found the ion. Of 57 with a transition metal, 54 kept their ionisation energies and adiabatic affinity within 0.05 eV (about 0.5% of an ionisation energy), and in none a value changed by over 0.2 eV or only one search found the ion.", "check_in_a_second_code": "Psi4 1.11 repeated ωB97M-V's single points for 56 small molecules drawn at random, from its own first guess and with no search for the electronic state. Of 99 adiabatic ionisation energies and affinities, 88 agree within 0.02 eV (about 0.2% of an ionisation energy, or 1% of an affinity), and 9 differ by over 0.1 eV. In 8 of those Psi4's total energies are the higher, as they would be if it stopped in a higher state. The median difference is 0.3 meV. ", "ionisation": {"vertical_ionisation_energy": {"eV": {"ωB97M-V": 12.25, "PBE0-D3(BJ)": 12.15, "r²SCAN-D4": 11.92, "B2GP-PLYP-D3(BJ)": 12.38, "CCSD(T)": 12.31}, "agreement": "They agree on its sign, and span 0.46 eV (4% of ωB97M-V's).", "of_which_eV": {"spin–orbit": 0.0}}, "adiabatic_ionisation_energy": {"eV": {"ωB97M-V": 10.87, "PBE0-D3(BJ)": 10.86, "r²SCAN-D4": 10.78, "B2GP-PLYP-D3(BJ)": 11.01, "CCSD(T)": 10.91}, "agreement": "They agree on its sign, and span 0.23 eV (2% of ωB97M-V's).", "of_which_eV": {"zero-point": -0.04, "spin–orbit": 0.0}}, "the_ion's_relaxation_from_the_neutral's_structure_in_ωB97M-V_eV": -1.34, "the_orbital_that_is_emptied_in_ωB97M-V": {"percent_on": {"N 2p": 55, "O 2p": 32, "F 2p": 8}, "rms_radius_Å": 1.7, "without_that_electron_it_is_a": "doublet"}}, "attachment": {"vertical_electron_affinity": {"eV": {"ωB97M-V": 0.96, "PBE0-D3(BJ)": 0.96, "r²SCAN-D4": 0.78, "B2GP-PLYP-D3(BJ)": 0.84, "CCSD(T)": 0.91}, "agreement": "They agree on its sign, and span 0.18 eV (19% of ωB97M-V's).", "of_which_eV": {"spin–orbit": 0.05}}, "adiabatic_electron_affinity": {"eV": {"ωB97M-V": 1.49, "PBE0-D3(BJ)": 1.39, "r²SCAN-D4": 1.3, "B2GP-PLYP-D3(BJ)": 1.39, "CCSD(T)": 1.49}, "agreement": "They agree on its sign, and span 0.19 eV (13% of ωB97M-V's).", "of_which_eV": {"zero-point": 0.05, "spin–orbit": -0.01}}, "anion's_vertical_detachment_energy": {"eV": {"ωB97M-V": 2.73, "PBE0-D3(BJ)": 2.65, "r²SCAN-D4": 2.5, "B2GP-PLYP-D3(BJ)": 2.59, "CCSD(T)": 2.66}, "agreement": "They agree on its sign, and span 0.23 eV (8% of ωB97M-V's).", "of_which_eV": {"spin–orbit": 0.03}}, "the_ion's_relaxation_from_the_neutral's_structure_in_ωB97M-V_eV": -0.53, "the_extra_electron's_orbital_in_the_relaxed_anion_in_ωB97M-V": {"percent_on": {"Ta 5d": 62, "Ta 6s": 13, "F 2p": 10, "beyond the free atoms' filled and partly filled shells": 5}, "rms_radius_Å": 1.7, "without_that_electron_it_is_a": "singlet"}}, "breaking": {"a_threshold_is": "The least energy that an electron has to bring, for two parts at rest in their lowest forms. An ion can appear later than that, since no barrier or rate of breaking is calculated, and attachment happens only at the molecule's resonances, which aren't calculated either. A negative threshold means that the step gives out energy. To break a bond into neutrals or an ion pair, an electron usually has to excite the molecule first, which can take several eV more than the energy given. Only the breaks that are listed were calculated, and another, such as one within a ligand or the loss of H2 or HX, may need less.", "breaks": [{"parts": [{"species": "TaF3(NCO)", "name": "trifluoro(isocyanato)tantalum", "spins": {"TaF3(NCO)": "doublet", "TaF3(NCO)⁺": "singlet", "TaF3(NCO)⁻": "singlet"}, "in_ωB97M-V_eV": {"adiabatic ionisation energy": 7.19, "adiabatic electron affinity": 2.01}}, {"species": "F", "name": "fluorine atom", "spins": {"F": "doublet", "F⁺": "triplet", "F⁻": "singlet"}, "in_ωB97M-V_eV": {"adiabatic ionisation energy": 17.43, "adiabatic electron affinity": 3.34}}], "thresholds": [{"bond dissociation energy at 0 K": "TaF4(NCO) → TaF3(NCO) + F", "eV": {"ωB97M-V": 5.91, "PBE0-D3(BJ)": 5.82, "r²SCAN-D4": 6.04, "B2GP-PLYP-D3(BJ)": 5.97, "CCSD(T)": 5.96}, "agreement": "They agree on its sign, and span 0.22 eV (4% of ωB97M-V's).", "of_which_eV": {"zero-point": -0.08, "spin–orbit": 0.0}}, {"dissociative ionisation": "e⁻ + TaF4(NCO) → TaF3(NCO)⁺ + F + 2 e⁻", "eV": {"ωB97M-V": 13.1, "PBE0-D3(BJ)": 12.96, "r²SCAN-D4": 13.12, "B2GP-PLYP-D3(BJ)": 13.07, "CCSD(T)": 13.11}, "agreement": "They agree on its sign, and span 0.16 eV (1% of ωB97M-V's).", "of_which_eV": {"zero-point": -0.04, "spin–orbit": -0.03}, "dissociation_energy_of_TaF4(NCO)⁺_into_these_in_ωB97M-V_eV": 2.23}, {"dissociative ionisation": "e⁻ + TaF4(NCO) → TaF3(NCO) + F⁺ + 2 e⁻", "eV": {"ωB97M-V": 23.34, "PBE0-D3(BJ)": 23.25, "r²SCAN-D4": 23.56, "B2GP-PLYP-D3(BJ)": 23.34, "CCSD(T)": 23.28}, "agreement": "They agree on its sign, and span 0.31 eV (1% of ωB97M-V's).", "of_which_eV": {"zero-point": -0.08, "spin–orbit": 0.0}, "dissociation_energy_of_TaF4(NCO)⁺_into_these_in_ωB97M-V_eV": 12.47}, {"dissociative attachment": "e⁻ + TaF4(NCO) → TaF3(NCO)⁻ + F", "eV": {"ωB97M-V": 3.9, "PBE0-D3(BJ)": 4.06, "r²SCAN-D4": 4.36, "B2GP-PLYP-D3(BJ)": 4.0, "CCSD(T)": 3.84}, "agreement": "They agree on its sign, and span 0.52 eV (13% of ωB97M-V's).", "of_which_eV": {"zero-point": -0.1, "spin–orbit": 0.01}, "dissociation_energy_of_TaF4(NCO)⁻_into_these_in_ωB97M-V_eV": 5.39}, {"dissociative attachment": "e⁻ + TaF4(NCO) → TaF3(NCO) + F⁻", "eV": {"ωB97M-V": 2.58, "PBE0-D3(BJ)": 2.6, "r²SCAN-D4": 2.75, "B2GP-PLYP-D3(BJ)": 2.62, "CCSD(T)": 2.62}, "agreement": "They agree on its sign, and span 0.17 eV (7% of ωB97M-V's).", "of_which_eV": {"zero-point": -0.08, "spin–orbit": 0.0}, "dissociation_energy_of_TaF4(NCO)⁻_into_these_in_ωB97M-V_eV": 4.07}, {"ion pair": "e⁻ + TaF4(NCO) → TaF3(NCO)⁺ + F⁻ + e⁻", "eV": {"ωB97M-V": 9.77, "PBE0-D3(BJ)": 9.74, "r²SCAN-D4": 9.83, "B2GP-PLYP-D3(BJ)": 9.71, "CCSD(T)": 9.77}, "agreement": "They agree on its sign, and span 0.12 eV (1% of ωB97M-V's).", "of_which_eV": {"zero-point": -0.04, "spin–orbit": -0.03}}]}, {"parts": [{"species": "TaF4", "name": "tantalum tetrafluoride", "spins": {"TaF4": "doublet"}, "notes": ["Its ions weren't calculated here."]}, {"species": "NCO", "name": "the neutral radical of the isocyanato ligand", "spins": {"NCO": "doublet", "NCO⁺": "triplet", "NCO⁻": "singlet"}, "in_ωB97M-V_eV": {"adiabatic ionisation energy": 11.67, "adiabatic electron affinity": 3.48}}], "thresholds": [{"bond dissociation energy at 0 K": "TaF4(NCO) → TaF4 + NCO", "eV": {"ωB97M-V": 4.55, "PBE0-D3(BJ)": 4.59, "r²SCAN-D4": 4.61, "B2GP-PLYP-D3(BJ)": 4.79, "CCSD(T)": 4.59}, "agreement": "They agree on its sign, and span 0.24 eV (5% of ωB97M-V's).", "of_which_eV": {"zero-point": -0.11, "spin–orbit": 0.02}}, {"dissociative ionisation": "e⁻ + TaF4(NCO) → TaF4 + NCO⁺ + 2 e⁻", "eV": {"ωB97M-V": 16.22, "PBE0-D3(BJ)": 16.32, "r²SCAN-D4": 16.35, "B2GP-PLYP-D3(BJ)": 16.5, "CCSD(T)": 16.27}, "agreement": "They agree on its sign, and span 0.28 eV (2% of ωB97M-V's).", "of_which_eV": {"zero-point": -0.14, "spin–orbit": 0.02}, "dissociation_energy_of_TaF4(NCO)⁺_into_these_in_ωB97M-V_eV": 5.35}, {"dissociative attachment": "e⁻ + TaF4(NCO) → TaF4 + NCO⁻", "eV": {"ωB97M-V": 1.07, "PBE0-D3(BJ)": 1.18, "r²SCAN-D4": 1.26, "B2GP-PLYP-D3(BJ)": 1.19, "CCSD(T)": 1.01}, "agreement": "They agree on its sign, and span 0.25 eV (23% of ωB97M-V's).", "of_which_eV": {"zero-point": -0.09, "spin–orbit": 0.02}, "dissociation_energy_of_TaF4(NCO)⁻_into_these_in_ωB97M-V_eV": 2.56}]}], "notes": ["Some or all of the channels that give an ion of TaF4 are missing here, and they may need much less than those given."]}, "structures": [{"species": "TaF4(NCO)", "spin": "singlet", "in_ωB97X-D3(BJ)": {"parts": [{"part": "Ta", "count": 1, "Hirshfeld_charge_e": 1.01}, {"part": "F", "count": 2, "distances_Å": {"Ta–F": 1.856}, "Hirshfeld_charge_e": -0.2}, {"part": "F", "count": 2, "distances_Å": {"Ta–F": 1.882}, "Hirshfeld_charge_e": -0.23}, {"part": "NCO", "count": 1, "distances_Å": {"Ta–N": 1.945}, "Hirshfeld_charge_e": -0.15}], "angles_degrees": {"F–Ta–F": [88, 126, 172], "F–Ta–N": [94, 117]}, "zero_point_energy_eV": 0.609, "harmonic_wavenumbers_cm⁻¹": "11 33 74 132 206 211 245 270 295 440 642 647 653 661 698 722 1509 2374", "atoms_Å": "Ta 0.000 0.000 0.000; F -1.307 -1.066 -0.775; F 1.166 -0.527 -1.381; F 0.365 1.766 -0.441; F -1.306 0.631 1.200; O 2.395 -1.778 3.109; C 1.753 -1.301 2.272; N 1.084 -0.804 1.400"}}, {"species": "TaF4(NCO)⁺", "spin": "doublet", "⟨S²⟩_in_ωB97M-V": 0.77, "starts_relaxed": {"by the learned potential": 23, "by DFT": 8}, "in_ωB97X-D3(BJ)": {"parts": [{"part": "Ta", "count": 1, "Hirshfeld_charge_e": 1.19, "Hirshfeld_spin": 0.01}, {"part": "F", "count": 2, "distances_Å": {"Ta–F": 1.814}, "Hirshfeld_charge_e": -0.12, "Hirshfeld_spin": 0.0}, {"part": "F", "count": 2, "distances_Å": {"Ta–F": 1.824}, "Hirshfeld_charge_e": -0.13, "Hirshfeld_spin": 0.01}, {"part": "NCO", "count": 1, "distances_Å": {"Ta–N": 2.287}, "Hirshfeld_charge_e": 0.34, "Hirshfeld_spin": 0.96}], "angles_degrees": {"F–Ta–F": [98, 99, 116, 117, 121], "F–Ta–N": [79, 81, 85, 176]}, "zero_point_energy_eV": 0.572, "harmonic_wavenumbers_cm⁻¹": "39 53 100 141 201 208 220 229 234 251 563 596 746 754 761 785 1385 1964", "atoms_Å": "Ta 0.000 0.000 0.000; F -1.189 0.690 -1.184; F 1.400 -0.249 -1.143; F 0.149 1.420 1.126; F -1.008 -1.414 0.569; O 2.930 -2.291 2.806; C 2.212 -1.681 2.139; N 1.452 -1.028 1.438"}}, {"species": "TaF4(NCO)⁻", "spin": "doublet", "⟨S²⟩_in_ωB97M-V": 0.75, "starts_relaxed": {"by the learned potential": 23, "by DFT": 8}, "in_ωB97X-D3(BJ)": {"parts": [{"part": "Ta", "count": 1, "Hirshfeld_charge_e": 0.67, "Hirshfeld_spin": 0.79}, {"part": "F", "count": 2, "distances_Å": {"Ta–F": 1.939}, "Hirshfeld_charge_e": -0.31, "Hirshfeld_spin": 0.05}, {"part": "F", "count": 2, "distances_Å": {"Ta–F": 1.93}, "Hirshfeld_charge_e": -0.3, "Hirshfeld_spin": 0.01}, {"part": "NCO", "count": 1, "distances_Å": {"Ta–N": 2.065}, "Hirshfeld_charge_e": -0.44, "Hirshfeld_spin": 0.1}], "angles_degrees": {"F–Ta–F": [84, 85, 97, 149, 160], "F–Ta–N": [87, 113, 124]}, "zero_point_energy_eV": 0.555, "harmonic_wavenumbers_cm⁻¹": "11i 32 54 133 158 167 229 238 292 334 499 565 578 620 626 660 1419 2343", "atoms_Å": "Ta 0.000 0.000 0.000; F -0.892 -1.685 -0.356; F 1.262 -0.601 -1.332; F 0.502 1.769 -0.588; F -1.514 0.916 0.788; O 1.120 -1.430 4.043; C 0.760 -1.082 2.964; N 0.406 -0.734 1.887"}}], "run_times": ["ωB97X-D3(BJ) relaxations of a neutral species, with its vibrations, and its single points in four functionals and with spin–orbit coupling, and its ions at that structure, its Hartree–Fock orbitals and its dipole in small fields, in PySCF, 2 runs (7 to 8 atoms): 658 to 966 s each on 8 vCPUs (AMD EPYC, Intel Xeon).", "CCSD(T) in a quadruple-zeta basis, in PySCF, 12 runs (7 to 8 atoms): 255 to 6,427 s each on 32 vCPUs (AMD EPYC, Intel Xeon).", "search over the ions' shapes, conformers and spins, with the learned potential OrbMol-v2, 3 runs (3 to 8 atoms): 12 to 42 s each on 4 vCPUs (AMD EPYC, Intel Xeon).", "ωB97X-D3(BJ) relaxations of a cation, with its vibrations, and its single points in four functionals and with spin–orbit coupling, in PySCF, 2 runs (7 to 8 atoms): 470 to 1,746 s each on 8 vCPUs (AMD EPYC).", "ωB97X-D3(BJ) relaxations of an anion, with its vibrations, and its single points in four functionals and with spin–orbit coupling, in PySCF, 2 runs (7 to 8 atoms): 959 to 1,251 s each on 8 vCPUs (AMD EPYC).", "search over shapes, conformers and spins, with the learned potential OrbMol-v2 (7 atoms): 22 s on 4 vCPUs (Intel Xeon).", "ωB97X-D3(BJ) relaxations of a neutral species, with its vibrations, and its single points in four functionals and with spin–orbit coupling, and its ions at that structure, its Hartree–Fock orbitals and its dipole in small fields, in PySCF, 2 runs (1 to 3 atoms): 14 to 92 s each on 4 vCPUs (AMD EPYC).", "CCSD(T) in a quadruple-zeta basis, in PySCF, 6 runs (1 to 3 atoms): 7 to 46 s each on 4 vCPUs (AMD EPYC).", "ωB97X-D3(BJ) relaxations of a cation, with its vibrations, and its single points in four functionals and with spin–orbit coupling, in PySCF, 2 runs (1 to 3 atoms): 10 to 102 s each on 4 vCPUs (AMD EPYC).", "ωB97X-D3(BJ) relaxations of an anion, with its vibrations, and its single points in four functionals and with spin–orbit coupling, in PySCF, 2 runs (1 to 3 atoms): 13 to 67 s each on 4 vCPUs (AMD EPYC).", "ωB97X-D3(BJ) relaxations of a neutral species, with its vibrations, and its single points in four functionals and with spin–orbit coupling, in PySCF (5 atoms): 269 s on 4 vCPUs (AMD EPYC).", "CCSD(T) in a quadruple-zeta basis, in PySCF (5 atoms): 430 s on 16 vCPUs (AMD EPYC)."]}